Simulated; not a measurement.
{"formula": "Ag2GeSiTe4", "space_group": "Fmm2", "property": "effective masses", "method": {"name": "r²SCAN+rVV10 without spin–orbit coupling or phonons, as the bare bands' conductivity masses, averaged over each edge's carriers at 300 K", "program": "The DFT code and BoltzTraP2 26.3.1"}, "notes": ["A carrier's mass is the harmonic mean over directions.", "The distance to the next band is the least at one k-point, among the states within 0.1 eV of the edge.", "Spin–orbit coupling on its heavy atoms can change the masses markedly.", "Coordinates of k are in the reciprocal axes of the conventional cell.", "The remaining notes are on the crystal's structure and ground state.", "The ground state's two gaps alone don't show whether spin–orbit coupling has inverted the bands.", "r²SCAN+rVV10 puts Cu's and Ag's filled d levels too high, so such a compound's gap is typically 0.6 to 1.1 eV too narrow, and can close."], "caution": "Some of these results are doubtful; see the notes after them.", "structure": {"cell": {"a": 8.201, "b": 9.843, "c": 11.857}, "sites": [["Ag", "8b", 0.25, 0.25, 0], ["Ge", "4a", 0, 0, 0.2319], ["Si", "4a", 0, 0, 0.7604], ["Te", "8c", 0, 0.2222, 0.6589], ["Te", "8d", 0.2497, 0, 0.8922]], "relaxed_in": "r²SCAN+rVV10", "starting_structure": "a calculated one from the Alexandria database"}, "values": {"electron_mass_mₑ": 0.23, "electron_masses_by_direction_mₑ": {"along a": 0.15, "along b": 0.29, "along c": 0.38}, "electron_density_of_states_mass_mₑ": 0.24, "effective_density_of_conduction_states_at_300_K_per_cm3": 3e+18, "conduction_bottom_at": "zone-boundary point k = (1, 0, 0)", "distance_to_the_next_conduction_band_eV": 2.02, "hole_mass_mₑ": 0.4, "hole_masses_by_direction_mₑ": {"along a": 0.18, "along c": 0.66, "along b": 2.4}, "hole_density_of_states_mass_mₑ": 0.65, "effective_density_of_valence_states_at_300_K_per_cm3": 1.3e+19, "valence_top_at": "Γ", "distance_to_the_next_valence_band_eV": 0.63}, "ground_state": {"method": "r²SCAN+rVV10", "program": "dft", "energy_above_hull_meV_per_atom": 72, "magnetic_order": "none"}, "notes_on_the_results": {"notes": ["The gap of these bands, 0.14 eV, is well under HSE06's with spin–orbit coupling, 0.42, so a light band's mass is probably too light."], "on_the_method": {"known_error": "These bands' gap is far from HSE06's, which our tests don't cover, and a light band's mass can then be off by a factor of two or more."}}, "run_times": {"this_property": ["r²SCAN+rVV10 single point with band energies (8 atoms, 96 k-points, bands at 48 k-points): 28 s on 4 vCPUs (AMD EPYC).", "r²SCAN+rVV10 single point with band energies, 5 runs (8 atoms, 96 k-points): from 17 s (bands at 320 k-points) to 28 s (bands at 265 k-points) on 16 vCPUs (AMD EPYC), summing to 1.9 min.", "BoltzTraP2, band interpolation and Boltzmann transport (8 atoms, 3 bands, 768 irreducible k-points): 21 s on 4 vCPUs (AMD EPYC).", "Together these used 33 vCPU-minutes."]}}